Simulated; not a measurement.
{"material": "amorphous Al₀.₈Zr₀.₂O₁.₃₇N₀.₁₅ on GaN", "family": "amorphous insulators on GaN and silicon carbide", "design": {"channel": "GaN", "host": "Al", "guest": "Zr", "share": 0.2, "nitrogen": 0.1}, "what": "one periodic stack of amorphous Al₀.₈Zr₀.₂O₁.₃₇N₀.₁₅ and GaN(0001), with two interfaces", "formula": "Al40Ga120Zr10H18N128O77", "method": "Quenched from the melt with the learned potential PET-MAD, and partly relaxed in r²SCAN with the channel's inner planes held. The barriers use this stack's line-up, HSE06 edges for the channel, and dielectric-dependent PBE0 edges for the vibrating glass. The channel is two mirrored halves, whose backs are capped with hydrogen and face each other across a gap.", "check_against_measurements": {"summary": "Barriers for holes were compared with 18 photoemission values from three groups, mostly of simple oxides on GaN. A change of insulator within one group's values was 0.63 eV off, against 1.03 eV for predicting no change, but among the metal oxides alone it was hardly better than predicting no change. Barriers for electrons failed the same check (1.6 eV off, no better than no change), and oxynitrides, the interface's own dipole and the other properties are unchecked.", "properties": {"barrier for holes": {"bar": "missed, with an error in a change of 0.63 eV, where 0.5 was allowed and predicting no change gives 1.03", "least_change_taken_as_resolved": "0.65 eV"}}, "failed": {"barrier for electrons": "an error in a change of 1.63 eV, against a bar of 0.50 and 1.60 for predicting no change"}}, "caveats": ["The hybrid's gaps of these glasses can miss those of real films by about 2 eV either way. Silica's is 9.9 eV against a measured 8.9 (Afanas'ev and Stesmans, 2000), and MgO's barriers on GaN are 2.3 eV for holes and 0.1 for electrons, against a measured 1.2 and 2.8 (Supardan and colleagues, 2019)."], "caution": "Some of these results are doubtful; see the notes after them.", "against_photoemission": "This very pair wasn't compared. In the check's Al₂O₃ on GaN, the insulator's conduction edge over the channel's valence edge is 0.13 eV above the median of 3 series of measurements (whose values span 0.8 eV), and the barrier for holes is within 0.1 eV of the median of 2 series of measurements (whose values span 0.8 eV). Nitrogen moves the valence edge, and this design may miss by another amount.", "quench_ps": 13.8, "barriers_ev": {"electrons": 2.273, "holes": 0.72}, "r2scan_gap_at_one_k_point_ev": 1.241, "largest_force_left_ev_angstrom": 0.078, "structure_from_learned_potential": {"lattice_angstrom": [[9.567, 5.524, 0.0], [-9.567, 5.524, 0.0], [0.0, 0.0, 46.902]], "sites_fractional": [["Ga", 0.0018, 0.5005, 0.5964], ["Ga", 0.1625, 0.8306, 0.5949], ["Ga", 0.9968, 0.9944, 0.6008], ["Ga", 0.1588, 0.3317, 0.5988], ["Ga", 0.3352, 0.6679, 0.5945], ["Ga", 0.3269, 0.1641, 0.5996], ["Ga", 0.4878, 0.4918, 0.5987], ["Ga", 0.6644, 0.8288, 0.5973], ["Ga", 0.5009, 0.9987, 0.5967], ["Ga", 0.6594, 0.3274, 0.597], ["Ga", 0.8222, 0.66, 0.5991], ["Ga", 0.8327, 0.1722, 0.5997], ["N", 0.1666, 0.6673, 0.5825], ["N", 0.3327, 0.0002, 0.5851], ["N", 0.1596, 0.1617, 0.5854], ["N", 0.3256, 0.4966, 0.5838], ["N", 0.5034, 0.835, 0.5829], ["N", 0.4934, 0.3255, 0.5837], ["N", 0.6581, 0.6604, 0.5841], ["N", 0.8333, 0.0019, 0.5872], ["N", 0.6663, 0.1658, 0.584], ["N", 0.8301, 0.4973, 0.5857], ["N", 0.9912, 0.8272, 0.5848], ["N", 0.9959, 0.3316, 0.5838], ["Ga", 0.1666, 0.6666, 0.5416], ["Ga", 0.3341, 0.0015, 0.5429], ["Ga", 0.1658, 0.1658, 0.5436], ["Ga", 0.3326, 0.4988, 0.5426], ["Ga", 0.5011, 0.8339, 0.5419], ["Ga", 0.4987, 0.3321, 0.5427], ["Ga", 0.6652, 0.6654, 0.5428], ["Ga", 0.8342, 0.001, 0.5439], ["Ga", 0.6674, 0.167, 0.5426], ["Ga", 0.8328, 0.5, 0.5431], ["Ga", 0.9979, 0.8327, 0.5429], ["Ga", 0.9998, 0.3326, 0.5426], ["N", 0.0, 0.5, 0.5292], ["N", 0.1667, 0.8333, 0.5292], ["N", 0.0, 0.0, 0.5292], ["N", 0.1667, 0.3333, 0.5292], ["N", 0.3333, 0.6667, 0.5292], ["N", 0.3333, 0.1667, 0.5292], ["N", 0.5, 0.5, 0.5292], ["N", 0.6667, 0.8333, 0.5292], ["N", 0.5, 0.0, 0.5292], ["N", 0.6667, 0.3333, 0.5292], ["N", 0.8333, 0.6667, 0.5292], ["N", 0.8333, 0.1667, 0.5292], ["Ga", 0.0, 0.5, 0.4875], ["Ga", 0.1667, 0.8333, 0.4875], ["Ga", 0.0, 0.0, 0.4875], ["Ga", 0.1667, 0.3333, 0.4875], ["Ga", 0.3333, 0.6667, 0.4875], ["Ga", 0.3333, 0.1667, 0.4875], ["Ga", 0.5, 0.5, 0.4875], ["Ga", 0.6667, 0.8333, 0.4875], ["Ga", 0.5, 0.0, 0.4875], ["Ga", 0.6667, 0.3333, 0.4875], ["Ga", 0.8333, 0.6667, 0.4875], ["Ga", 0.8333, 0.1667, 0.4875], ["N", 0.1667, 0.6667, 0.4738], ["N", 0.3333, 1.0, 0.4738], ["N", 0.1667, 0.1667, 0.4738], ["N", 0.3333, 0.5, 0.4738], ["N", 0.5, 0.8333, 0.4738], ["N", 0.5, 0.3333, 0.4738], ["N", 0.6667, 0.6667, 0.4738], ["N", 0.8333, 1.0, 0.4738], ["N", 0.6667, 0.1667, 0.4738], ["N", 0.8333, 0.5, 0.4738], ["N", 0.0, 0.8333, 0.4738], ["N", 1.0, 0.3333, 0.4738], ["Ga", 0.1667, 0.6667, 0.4321], ["Ga", 0.3333, 1.0, 0.4321], ["Ga", 0.1667, 0.1667, 0.4321], ["Ga", 0.3333, 0.5, 0.4321], ["Ga", 0.5, 0.8333, 0.4321], ["Ga", 0.5, 0.3333, 0.4321], ["Ga", 0.6667, 0.6667, 0.4321], ["Ga", 0.8333, 1.0, 0.4321], ["Ga", 0.6667, 0.1667, 0.4321], ["Ga", 0.8333, 0.5, 0.4321], ["Ga", 0.0, 0.8333, 0.4321], ["Ga", 1.0, 0.3333, 0.4321], ["N", 0.0, 0.5, 0.4184], ["N", 0.1667, 0.8333, 0.4184], ["N", 0.0, 0.0, 0.4184], ["N", 0.1667, 0.3333, 0.4184], ["N", 0.3333, 0.6667, 0.4184], ["N", 0.3333, 0.1667, 0.4184], ["N", 0.5, 0.5, 0.4184], ["N", 0.6667, 0.8333, 0.4184], ["N", 0.5, 0.0, 0.4184], ["N", 0.6667, 0.3333, 0.4184], ["N", 0.8333, 0.6667, 0.4184], ["N", 0.8333, 0.1667, 0.4184], ["Ga", 0.0, 0.5, 0.3767], ["Ga", 0.1667, 0.8333, 0.3767], ["Ga", 0.0, 0.0, 0.3767], ["Ga", 0.1667, 0.3333, 0.3767], ["Ga", 0.3333, 0.6667, 0.3767], ["Ga", 0.3333, 0.1667, 0.3767], ["Ga", 0.5, 0.5, 0.3767], ["Ga", 0.6667, 0.8333, 0.3767], ["Ga", 0.5, 0.0, 0.3767], ["Ga", 0.6667, 0.3333, 0.3767], ["Ga", 0.8333, 0.6667, 0.3767], ["Ga", 0.8333, 0.1667, 0.3767], ["N", 0.1667, 0.6667, 0.3631], ["N", 0.3333, 1.0, 0.3631], ["N", 0.1667, 0.1667, 0.3631], ["N", 0.3333, 0.5, 0.3631], ["N", 0.5, 0.8333, 0.3631], ["N", 0.5, 0.3333, 0.3631], ["N", 0.6667, 0.6667, 0.3631], ["N", 0.8333, 1.0, 0.3631], ["N", 0.6667, 0.1667, 0.3631], ["N", 0.8333, 0.5, 0.3631], ["N", 0.0, 0.8333, 0.3631], ["N", 1.0, 0.3333, 0.3631], ["H", 0.3333, 1.0, 0.3413], ["H", 0.1667, 0.1667, 0.3413], ["H", 0.3333, 0.5, 0.3413], ["H", 0.5, 0.8333, 0.3413], ["H", 0.6667, 0.6667, 0.3413], ["H", 0.6667, 0.1667, 0.3413], ["H", 0.8333, 0.5, 0.3413], ["H", 0.0, 0.8333, 0.3413], ["H", 1.0, 0.3333, 0.3413], ["Ga", 0.004, 0.5026, 0.0005], ["Ga", 0.1715, 0.8382, 0.0001], ["Ga", 0.0076, 0.007, 0.0008], ["Ga", 0.1716, 0.3369, 1.0], ["Ga", 0.3375, 0.6702, 0.0], ["Ga", 0.3386, 0.1678, 0.9999], ["Ga", 0.5041, 0.5006, 0.0013], ["Ga", 0.6702, 0.836, 0.9996], ["Ga", 0.4999, 0.9988, 0.9982], ["Ga", 0.6687, 0.3336, 0.0015], ["Ga", 0.8374, 0.6732, 0.0009], ["Ga", 0.8355, 0.1693, 0.998], ["N", 0.1697, 0.6693, 0.013], ["N", 0.3376, 0.0021, 0.0138], ["N", 0.1763, 0.1742, 0.0141], ["N", 0.3383, 0.5042, 0.0133], ["N", 0.5028, 0.8357, 0.0134], ["N", 0.503, 0.3342, 0.0144], ["N", 0.6691, 0.6693, 0.014], ["N", 0.8363, 0.0035, 0.0127], ["N", 0.666, 0.1645, 0.013], ["N", 0.837, 0.5038, 0.0131], ["N", 0.0044, 0.8366, 0.0142], ["N", 0.0034, 0.3354, 0.0135], ["Ga", 0.1671, 0.6672, 0.0552], ["Ga", 0.3344, 0.0005, 0.0553], ["Ga", 0.1684, 0.1679, 0.0555], ["Ga", 0.3338, 0.5005, 0.0553], ["Ga", 0.5005, 0.8341, 0.0551], ["Ga", 0.5, 0.3329, 0.0558], ["Ga", 0.6671, 0.6674, 0.0555], ["Ga", 0.8336, 0.0007, 0.0548], ["Ga", 0.6663, 0.1654, 0.0549], ["Ga", 0.834, 0.5007, 0.0554], ["Ga", 0.0009, 0.8339, 0.0556], ["Ga", 0.0001, 0.333, 0.0551], ["N", 0.0, 0.5, 0.069], ["N", 0.1667, 0.8333, 0.069], ["N", 0.0, 0.0, 0.069], ["N", 0.1667, 0.3333, 0.069], ["N", 0.3333, 0.6667, 0.069], ["N", 0.3333, 0.1667, 0.069], ["N", 0.5, 0.5, 0.069], ["N", 0.6667, 0.8333, 0.069], ["N", 0.5, 0.0, 0.069], ["N", 0.6667, 0.3333, 0.069], ["N", 0.8333, 0.6667, 0.069], ["N", 0.8333, 0.1667, 0.069], ["Ga", 0.0, 0.5, 0.1107], ["Ga", 0.1667, 0.8333, 0.1107], ["Ga", 0.0, 0.0, 0.1107], ["Ga", 0.1667, 0.3333, 0.1107], ["Ga", 0.3333, 0.6667, 0.1107], ["Ga", 0.3333, 0.1667, 0.1107], ["Ga", 0.5, 0.5, 0.1107], ["Ga", 0.6667, 0.8333, 0.1107], ["Ga", 0.5, 0.0, 0.1107], ["Ga", 0.6667, 0.3333, 0.1107], ["Ga", 0.8333, 0.6667, 0.1107], ["Ga", 0.8333, 0.1667, 0.1107], ["N", 0.1667, 0.6667, 0.1244], ["N", 0.3333, 1.0, 0.1244], ["N", 0.1667, 0.1667, 0.1244], ["N", 0.3333, 0.5, 0.1244], ["N", 0.5, 0.8333, 0.1244], ["N", 0.5, 0.3333, 0.1244], ["N", 0.6667, 0.6667, 0.1244], ["N", 0.8333, 1.0, 0.1244], ["N", 0.6667, 0.1667, 0.1244], ["N", 0.8333, 0.5, 0.1244], ["N", 0.0, 0.8333, 0.1244], ["N", 1.0, 0.3333, 0.1244], ["Ga", 0.1667, 0.6667, 0.1661], ["Ga", 0.3333, 1.0, 0.1661], ["Ga", 0.1667, 0.1667, 0.1661], ["Ga", 0.3333, 0.5, 0.1661], ["Ga", 0.5, 0.8333, 0.1661], ["Ga", 0.5, 0.3333, 0.1661], ["Ga", 0.6667, 0.6667, 0.1661], ["Ga", 0.8333, 1.0, 0.1661], ["Ga", 0.6667, 0.1667, 0.1661], ["Ga", 0.8333, 0.5, 0.1661], ["Ga", 0.0, 0.8333, 0.1661], ["Ga", 1.0, 0.3333, 0.1661], ["N", 0.0, 0.5, 0.1798], ["N", 0.1667, 0.8333, 0.1798], ["N", 0.0, 0.0, 0.1798], ["N", 0.1667, 0.3333, 0.1798], ["N", 0.3333, 0.6667, 0.1798], ["N", 0.3333, 0.1667, 0.1798], ["N", 0.5, 0.5, 0.1798], ["N", 0.6667, 0.8333, 0.1798], ["N", 0.5, 0.0, 0.1798], ["N", 0.6667, 0.3333, 0.1798], ["N", 0.8333, 0.6667, 0.1798], ["N", 0.8333, 0.1667, 0.1798], ["Ga", 0.0, 0.5, 0.2215], ["Ga", 0.1667, 0.8333, 0.2215], ["Ga", 0.0, 0.0, 0.2215], ["Ga", 0.1667, 0.3333, 0.2215], ["Ga", 0.3333, 0.6667, 0.2215], ["Ga", 0.3333, 0.1667, 0.2215], ["Ga", 0.5, 0.5, 0.2215], ["Ga", 0.6667, 0.8333, 0.2215], ["Ga", 0.5, 0.0, 0.2215], ["Ga", 0.6667, 0.3333, 0.2215], ["Ga", 0.8333, 0.6667, 0.2215], ["Ga", 0.8333, 0.1667, 0.2215], ["N", 0.1667, 0.6667, 0.2351], ["N", 0.3333, 1.0, 0.2351], ["N", 0.1667, 0.1667, 0.2351], ["N", 0.3333, 0.5, 0.2351], ["N", 0.5, 0.8333, 0.2351], ["N", 0.5, 0.3333, 0.2351], ["N", 0.6667, 0.6667, 0.2351], ["N", 0.8333, 1.0, 0.2351], ["N", 0.6667, 0.1667, 0.2351], ["N", 0.8333, 0.5, 0.2351], ["N", 0.0, 0.8333, 0.2351], ["N", 1.0, 0.3333, 0.2351], ["H", 0.3333, 1.0, 0.2569], ["H", 0.1667, 0.1667, 0.2569], ["H", 0.3333, 0.5, 0.2569], ["H", 0.5, 0.8333, 0.2569], ["H", 0.6667, 0.6667, 0.2569], ["H", 0.6667, 0.1667, 0.2569], ["H", 0.8333, 0.5, 0.2569], ["H", 0.0, 0.8333, 0.2569], ["H", 1.0, 0.3333, 0.2569], ["Zr", 0.6616, 0.6433, 0.936], ["Al", 0.9813, 0.429, 0.8265], ["N", 0.6882, 0.5581, 0.7827], ["Zr", 0.9686, 0.377, 0.6677], ["O", 0.6658, 0.9572, 0.7411], ["O", 0.2999, 0.3347, 0.6884], ["Al", 0.2916, 0.8113, 0.705], ["Al", 0.8152, 0.5762, 0.6969], ["O", 0.9188, 0.8009, 0.8345], ["O", 0.528, 0.4811, 0.9622], ["O", 0.6794, 0.3415, 0.9611], ["O", 0.7867, 0.9297, 0.6877], ["O", 0.2678, 0.1338, 0.6397], ["Zr", 0.1692, 0.1417, 0.7759], ["Al", 0.566, 0.0558, 0.8913], ["O", 0.8399, 0.707, 0.9612], ["Al", 0.9147, 0.124, 0.8136], ["Zr", 0.1703, 0.5083, 0.937], ["O", 0.9986, 0.495, 0.9593], ["O", 0.466, 0.1252, 0.9105], ["O", 0.4323, 0.969, 0.7287], ["Al", 0.8278, 0.0089, 0.8828], ["Al", 0.5488, 0.1553, 0.7188], ["O", 0.8816, 0.4809, 0.6808], ["O", 0.1844, 0.8648, 0.9609], ["O", 0.3503, 0.177, 0.7886], ["O", 0.0817, 0.0597, 0.704], ["O", 0.2401, 0.3674, 0.8575], ["O", 0.7611, 0.125, 0.8929], ["O", 0.8987, 0.5303, 0.8182], ["O", 0.1814, 0.7467, 0.7339], ["O", 0.1123, 0.1833, 0.8136], ["O", 0.3545, 0.7188, 0.6329], ["N", 0.4595, 0.4404, 0.6366], ["Al", 0.4925, 0.8147, 0.9432], ["O", 0.7213, 0.424, 0.8604], ["Al", 0.6569, 0.1708, 0.6537], ["O", 0.8108, 0.5749, 0.7339], ["O", 0.6708, 0.7846, 0.7856], ["O", 0.7293, 0.9929, 0.8181], ["Al", 0.6547, 0.4427, 0.752], ["O", 0.4083, 0.1909, 0.7075], ["Al", 0.1414, 0.2491, 0.7097], ["O", 0.0582, 0.5247, 0.6341], ["Zr", 0.0552, 0.7287, 0.8219], ["O", 0.6372, 0.8094, 0.9606], ["O", 0.6256, 0.4676, 0.6872], ["Zr", 0.0873, 0.1769, 0.9308], ["Al", 0.1629, 0.8253, 0.7628], ["O", 0.0052, 0.4053, 0.8628], ["O", 0.2239, 0.9316, 0.6868], ["O", 0.4664, 0.8145, 0.8254], ["O", 0.5239, 0.0331, 0.7883], ["N", 0.0424, 0.0299, 0.9621], ["Al", 0.5123, 0.7485, 0.8875], ["O", 0.596, 0.5518, 0.8377], ["O", 0.4192, 0.7395, 0.767], ["Al", 0.9087, 0.9058, 0.708], ["Al", 0.5165, 0.1944, 0.7843], ["Al", 0.4583, 0.3719, 0.7064], ["O", 0.9336, 0.0575, 0.7781], ["O", 0.3929, 0.5614, 0.8038], ["Al", 0.5681, 0.2604, 0.8503], ["O", 0.1832, 0.357, 0.9601], ["O", 0.9477, 0.1086, 0.8546], ["Al", 0.9013, 0.3029, 0.891], ["Al", 0.6599, 0.9778, 0.7019], ["O", 0.5428, 0.0056, 0.6358], ["Al", 0.7095, 0.4937, 0.8198], ["Al", 0.7645, 0.4958, 0.8947], ["Al", 0.8041, 0.8118, 0.6565], ["O", 0.8311, 0.3919, 0.9109], ["O", 0.9803, 0.9336, 0.6407], ["Al", 0.2069, 0.5127, 0.8631], ["O", 0.2696, 0.2395, 0.9133], ["Al", 0.6219, 0.4627, 0.6494], ["O", 0.6396, 0.314, 0.6375], ["Al", 0.2921, 0.3114, 0.6507], ["Al", 0.1325, 0.1873, 0.8501], ["Al", 0.7796, 0.9297, 0.7643], ["Al", 0.5011, 0.92, 0.7584], ["Al", 0.1911, 0.6857, 0.6476], ["O", 0.5103, 0.6682, 0.9195], ["N", 0.6647, 0.1437, 0.6913], ["O", 0.2231, 0.5791, 0.8984], ["O", 0.4213, 0.6115, 0.8623], ["Zr", 0.5107, 0.6019, 0.7713], ["O", 0.1705, 0.5753, 0.8274], ["O", 0.2047, 0.9672, 0.9133], ["O", 0.4945, 0.845, 0.6873], ["N", 0.6005, 0.264, 0.7501], ["Zr", 0.9983, 0.8645, 0.8729], ["O", 0.1454, 0.3166, 0.6378], ["Al", 0.3419, 0.0055, 0.9413], ["O", 0.2062, 0.2699, 0.744], ["O", 0.8513, 0.6819, 0.9024], ["Zr", 0.6205, 0.7607, 0.8316], ["O", 0.6121, 0.452, 0.9155], ["O", 0.1754, 0.0649, 0.8637], ["O", 0.8284, 0.2231, 0.6384], ["O", 0.23, 0.789, 0.7947], ["O", 0.3877, 0.1709, 0.9607], ["O", 0.4327, 0.2879, 0.8649], ["O", 0.8425, 0.8381, 0.742], ["O", 0.1638, 0.8236, 0.6347], ["Al", 0.8329, 0.3466, 0.9478], ["O", 0.5123, 0.4746, 0.7374], ["Zr", 0.0164, 0.8705, 0.9392], ["Al", 0.3124, 0.1354, 0.8913], ["O", 0.4679, 0.9582, 0.9583], ["Al", 0.5117, 0.8383, 0.6507], ["N", 0.6845, 0.8415, 0.8704], ["O", 0.2064, 0.6668, 0.6825], ["O", 0.8755, 0.757, 0.6868], ["O", 0.7648, 0.6371, 0.6381], ["O", 0.0272, 0.2979, 0.6974], ["Al", 0.2374, 0.0458, 0.7146], ["Al", 0.4295, 0.4483, 0.8555], ["Al", 0.1545, 0.9583, 0.6541], ["O", 0.4951, 0.8818, 0.9062], ["O", 0.1078, 0.7748, 0.862], ["O", 0.6587, 0.8214, 0.6379], ["O", 0.1842, 0.9886, 0.7496], ["O", 0.9208, 0.2812, 0.8079], ["N", 0.5486, 0.0897, 0.8541], ["N", 0.9525, 0.9819, 0.9064], ["Al", 0.8409, 0.6962, 0.7627], ["O", 0.0002, 0.7699, 0.7797], ["O", 0.3328, 0.6717, 0.9593], ["Al", 0.3249, 0.6912, 0.8033], ["Al", 0.5251, 0.329, 0.9444], ["Al", 0.5736, 0.0023, 0.8237], ["O", 0.0297, 0.3156, 0.9148], ["O", 0.8346, 0.1993, 0.9599], ["O", 0.6046, 0.3079, 0.8138]]}, "structure_after_r2scan": {"lattice_angstrom": [[9.567, 5.524, 0.0], [-9.567, 5.524, 0.0], [0.0, 0.0, 46.902]], "sites_fractional": [["Ga", 0.0035, 0.5009, 0.5968], ["Ga", 0.1635, 0.8309, 0.5955], ["Ga", 0.9983, 0.9947, 0.6011], ["Ga", 0.1604, 0.3323, 0.5995], ["Ga", 0.3367, 0.6689, 0.595], ["Ga", 0.3286, 0.1649, 0.6001], ["Ga", 0.4897, 0.4925, 0.5993], ["Ga", 0.6659, 0.8294, 0.5978], ["Ga", 0.5024, 0.9992, 0.5973], ["Ga", 0.661, 0.3277, 0.5975], ["Ga", 0.8238, 0.6604, 0.5993], ["Ga", 0.8342, 0.1725, 0.5999], ["N", 0.1682, 0.6682, 0.5827], ["N", 0.3341, 0.0008, 0.5855], ["N", 0.1613, 0.1624, 0.5857], ["N", 0.3273, 0.4974, 0.5842], ["N", 0.5052, 0.8359, 0.5831], ["N", 0.495, 0.3261, 0.5839], ["N", 0.6599, 0.6613, 0.5843], ["N", 0.8348, 0.0022, 0.5873], ["N", 0.6674, 0.1662, 0.5842], ["N", 0.8317, 0.4978, 0.5859], ["N", 0.9927, 0.8278, 0.585], ["N", 0.9977, 0.3322, 0.5841], ["Ga", 0.1668, 0.6667, 0.5418], ["Ga", 0.3343, 0.0016, 0.5431], ["Ga", 0.1659, 0.166, 0.5438], ["Ga", 0.3326, 0.4988, 0.5429], ["Ga", 0.5014, 0.8341, 0.5421], ["Ga", 0.4989, 0.3321, 0.5429], ["Ga", 0.6653, 0.6655, 0.543], ["Ga", 0.8343, 0.001, 0.544], ["Ga", 0.6674, 0.1671, 0.5428], ["Ga", 0.833, 0.5001, 0.5433], ["Ga", 0.998, 0.8327, 0.5431], ["Ga", 0.0001, 0.3327, 0.5429], ["N", 0.0, 0.5, 0.5292], ["N", 0.1667, 0.8333, 0.5292], ["N", 0.0, 0.0, 0.5292], ["N", 0.1667, 0.3333, 0.5292], ["N", 0.3333, 0.6667, 0.5292], ["N", 0.3333, 0.1667, 0.5292], ["N", 0.5, 0.5, 0.5292], ["N", 0.6667, 0.8333, 0.5292], ["N", 0.5, 0.0, 0.5292], ["N", 0.6667, 0.3333, 0.5292], ["N", 0.8333, 0.6667, 0.5292], ["N", 0.8333, 0.1667, 0.5292], ["Ga", 0.0, 0.5, 0.4875], ["Ga", 0.1667, 0.8333, 0.4875], ["Ga", 0.0, 0.0, 0.4875], ["Ga", 0.1667, 0.3333, 0.4875], ["Ga", 0.3333, 0.6667, 0.4875], ["Ga", 0.3333, 0.1667, 0.4875], ["Ga", 0.5, 0.5, 0.4875], ["Ga", 0.6667, 0.8333, 0.4875], ["Ga", 0.5, 0.0, 0.4875], ["Ga", 0.6667, 0.3333, 0.4875], ["Ga", 0.8333, 0.6667, 0.4875], ["Ga", 0.8333, 0.1667, 0.4875], ["N", 0.1667, 0.6667, 0.4738], ["N", 0.3333, 1.0, 0.4738], ["N", 0.1667, 0.1667, 0.4738], ["N", 0.3333, 0.5, 0.4738], ["N", 0.5, 0.8333, 0.4738], ["N", 0.5, 0.3333, 0.4738], ["N", 0.6667, 0.6667, 0.4738], ["N", 0.8333, 1.0, 0.4738], ["N", 0.6667, 0.1667, 0.4738], ["N", 0.8333, 0.5, 0.4738], ["N", 0.0, 0.8333, 0.4738], ["N", 1.0, 0.3333, 0.4738], ["Ga", 0.1667, 0.6667, 0.4321], ["Ga", 0.3333, 1.0, 0.4321], ["Ga", 0.1667, 0.1667, 0.4321], ["Ga", 0.3333, 0.5, 0.4321], ["Ga", 0.5, 0.8333, 0.4321], ["Ga", 0.5, 0.3333, 0.4321], ["Ga", 0.6667, 0.6667, 0.4321], ["Ga", 0.8333, 1.0, 0.4321], ["Ga", 0.6667, 0.1667, 0.4321], ["Ga", 0.8333, 0.5, 0.4321], ["Ga", 0.0, 0.8333, 0.4321], ["Ga", 1.0, 0.3333, 0.4321], ["N", 0.0, 0.5, 0.4184], ["N", 0.1667, 0.8333, 0.4184], ["N", 0.0, 0.0, 0.4184], ["N", 0.1667, 0.3333, 0.4184], ["N", 0.3333, 0.6667, 0.4184], ["N", 0.3333, 0.1667, 0.4184], ["N", 0.5, 0.5, 0.4184], ["N", 0.6667, 0.8333, 0.4184], ["N", 0.5, 0.0, 0.4184], ["N", 0.6667, 0.3333, 0.4184], ["N", 0.8333, 0.6667, 0.4184], ["N", 0.8333, 0.1667, 0.4184], ["Ga", 0.0, 0.5, 0.3767], ["Ga", 0.1667, 0.8333, 0.3767], ["Ga", 0.0, 0.0, 0.3767], ["Ga", 0.1667, 0.3333, 0.3767], ["Ga", 0.3333, 0.6667, 0.3767], ["Ga", 0.3333, 0.1667, 0.3767], ["Ga", 0.5, 0.5, 0.3767], ["Ga", 0.6667, 0.8333, 0.3767], ["Ga", 0.5, 0.0, 0.3767], ["Ga", 0.6667, 0.3333, 0.3767], ["Ga", 0.8333, 0.6667, 0.3767], ["Ga", 0.8333, 0.1667, 0.3767], ["N", 0.1667, 0.6667, 0.3631], ["N", 0.3333, 1.0, 0.3631], ["N", 0.1667, 0.1667, 0.3631], ["N", 0.3333, 0.5, 0.3631], ["N", 0.5, 0.8333, 0.3631], ["N", 0.5, 0.3333, 0.3631], ["N", 0.6667, 0.6667, 0.3631], ["N", 0.8333, 1.0, 0.3631], ["N", 0.6667, 0.1667, 0.3631], ["N", 0.8333, 0.5, 0.3631], ["N", 0.0, 0.8333, 0.3631], ["N", 1.0, 0.3333, 0.3631], ["H", 0.3333, 1.0, 0.3413], ["H", 0.1667, 0.1667, 0.3413], ["H", 0.3333, 0.5, 0.3413], ["H", 0.5, 0.8333, 0.3413], ["H", 0.6667, 0.6667, 0.3413], ["H", 0.6667, 0.1667, 0.3413], ["H", 0.8333, 0.5, 0.3413], ["H", 0.0, 0.8333, 0.3413], ["H", 1.0, 0.3333, 0.3413], ["Ga", 0.0025, 0.501, 0.0003], ["Ga", 0.1694, 0.8366, 0.9999], ["Ga", 0.0082, 0.0082, 0.9998], ["Ga", 0.1706, 0.3357, 1.0], ["Ga", 0.3356, 0.6694, 0.0002], ["Ga", 0.3382, 0.1663, 0.0004], ["Ga", 0.5, 0.4966, 0.0017], ["Ga", 0.6681, 0.8359, 0.0004], ["Ga", 0.4982, 0.9981, 0.9988], ["Ga", 0.6642, 0.3323, 0.9998], ["Ga", 0.8363, 0.6729, 0.0004], ["Ga", 0.8336, 0.1699, 0.9978], ["N", 0.1678, 0.6682, 0.0132], ["N", 0.3349, 0.9993, 0.0143], ["N", 0.1758, 0.1739, 0.0143], ["N", 0.3366, 0.5036, 0.0136], ["N", 0.5008, 0.8348, 0.0139], ["N", 0.502, 0.3332, 0.0148], ["N", 0.6672, 0.6673, 0.0137], ["N", 0.8362, 0.0039, 0.0125], ["N", 0.664, 0.1652, 0.013], ["N", 0.8347, 0.5026, 0.0125], ["N", 0.0028, 0.8366, 0.0139], ["N", 0.0028, 0.3346, 0.0135], ["Ga", 0.1667, 0.6671, 0.0551], ["Ga", 0.3339, 1.0, 0.0553], ["Ga", 0.1683, 0.1679, 0.0554], ["Ga", 0.3334, 0.5003, 0.0553], ["Ga", 0.5, 0.834, 0.0553], ["Ga", 0.5002, 0.3327, 0.0558], ["Ga", 0.6668, 0.6669, 0.0554], ["Ga", 0.8339, 0.0012, 0.0546], ["Ga", 0.6659, 0.1658, 0.0546], ["Ga", 0.8333, 0.5003, 0.0548], ["Ga", 0.0007, 0.834, 0.0552], ["Ga", 0.0001, 0.3329, 0.055], ["N", 0.0, 0.5, 0.069], ["N", 0.1667, 0.8333, 0.069], ["N", 0.0, 0.0, 0.069], ["N", 0.1667, 0.3333, 0.069], ["N", 0.3333, 0.6667, 0.069], ["N", 0.3333, 0.1667, 0.069], ["N", 0.5, 0.5, 0.069], ["N", 0.6667, 0.8333, 0.069], ["N", 0.5, 0.0, 0.069], ["N", 0.6667, 0.3333, 0.069], ["N", 0.8333, 0.6667, 0.069], ["N", 0.8333, 0.1667, 0.069], ["Ga", 0.0, 0.5, 0.1107], ["Ga", 0.1667, 0.8333, 0.1107], ["Ga", 0.0, 0.0, 0.1107], ["Ga", 0.1667, 0.3333, 0.1107], ["Ga", 0.3333, 0.6667, 0.1107], ["Ga", 0.3333, 0.1667, 0.1107], ["Ga", 0.5, 0.5, 0.1107], ["Ga", 0.6667, 0.8333, 0.1107], ["Ga", 0.5, 0.0, 0.1107], ["Ga", 0.6667, 0.3333, 0.1107], ["Ga", 0.8333, 0.6667, 0.1107], ["Ga", 0.8333, 0.1667, 0.1107], ["N", 0.1667, 0.6667, 0.1244], ["N", 0.3333, 1.0, 0.1244], ["N", 0.1667, 0.1667, 0.1244], ["N", 0.3333, 0.5, 0.1244], ["N", 0.5, 0.8333, 0.1244], ["N", 0.5, 0.3333, 0.1244], ["N", 0.6667, 0.6667, 0.1244], ["N", 0.8333, 1.0, 0.1244], ["N", 0.6667, 0.1667, 0.1244], ["N", 0.8333, 0.5, 0.1244], ["N", 0.0, 0.8333, 0.1244], ["N", 1.0, 0.3333, 0.1244], ["Ga", 0.1667, 0.6667, 0.1661], ["Ga", 0.3333, 1.0, 0.1661], ["Ga", 0.1667, 0.1667, 0.1661], ["Ga", 0.3333, 0.5, 0.1661], ["Ga", 0.5, 0.8333, 0.1661], ["Ga", 0.5, 0.3333, 0.1661], ["Ga", 0.6667, 0.6667, 0.1661], ["Ga", 0.8333, 1.0, 0.1661], ["Ga", 0.6667, 0.1667, 0.1661], ["Ga", 0.8333, 0.5, 0.1661], ["Ga", 0.0, 0.8333, 0.1661], ["Ga", 1.0, 0.3333, 0.1661], ["N", 0.0, 0.5, 0.1798], ["N", 0.1667, 0.8333, 0.1798], ["N", 0.0, 0.0, 0.1798], ["N", 0.1667, 0.3333, 0.1798], ["N", 0.3333, 0.6667, 0.1798], ["N", 0.3333, 0.1667, 0.1798], ["N", 0.5, 0.5, 0.1798], ["N", 0.6667, 0.8333, 0.1798], ["N", 0.5, 0.0, 0.1798], ["N", 0.6667, 0.3333, 0.1798], ["N", 0.8333, 0.6667, 0.1798], ["N", 0.8333, 0.1667, 0.1798], ["Ga", 0.0, 0.5, 0.2215], ["Ga", 0.1667, 0.8333, 0.2215], ["Ga", 0.0, 0.0, 0.2215], ["Ga", 0.1667, 0.3333, 0.2215], ["Ga", 0.3333, 0.6667, 0.2215], ["Ga", 0.3333, 0.1667, 0.2215], ["Ga", 0.5, 0.5, 0.2215], ["Ga", 0.6667, 0.8333, 0.2215], ["Ga", 0.5, 0.0, 0.2215], ["Ga", 0.6667, 0.3333, 0.2215], ["Ga", 0.8333, 0.6667, 0.2215], ["Ga", 0.8333, 0.1667, 0.2215], ["N", 0.1667, 0.6667, 0.2351], ["N", 0.3333, 1.0, 0.2351], ["N", 0.1667, 0.1667, 0.2351], ["N", 0.3333, 0.5, 0.2351], ["N", 0.5, 0.8333, 0.2351], ["N", 0.5, 0.3333, 0.2351], ["N", 0.6667, 0.6667, 0.2351], ["N", 0.8333, 1.0, 0.2351], ["N", 0.6667, 0.1667, 0.2351], ["N", 0.8333, 0.5, 0.2351], ["N", 0.0, 0.8333, 0.2351], ["N", 1.0, 0.3333, 0.2351], ["H", 0.3333, 1.0, 0.2569], ["H", 0.1667, 0.1667, 0.2569], ["H", 0.3333, 0.5, 0.2569], ["H", 0.5, 0.8333, 0.2569], ["H", 0.6667, 0.6667, 0.2569], ["H", 0.6667, 0.1667, 0.2569], ["H", 0.8333, 0.5, 0.2569], ["H", 0.0, 0.8333, 0.2569], ["H", 1.0, 0.3333, 0.2569], ["Zr", 0.6441, 0.6348, 0.9394], ["Al", 0.9934, 0.4345, 0.8268], ["N", 0.7037, 0.5663, 0.7831], ["Zr", 0.9745, 0.3752, 0.6681], ["O", 0.6798, 0.9632, 0.7419], ["O", 0.3078, 0.3365, 0.6892], ["Al", 0.3084, 0.813, 0.7049], ["Al", 0.8226, 0.5774, 0.6969], ["O", 0.9596, 0.8198, 0.8359], ["O", 0.5143, 0.471, 0.9623], ["O", 0.6735, 0.3449, 0.9598], ["O", 0.7908, 0.9286, 0.6884], ["O", 0.2702, 0.1349, 0.6402], ["Zr", 0.1791, 0.1408, 0.7767], ["Al", 0.5858, 0.0671, 0.8925], ["O", 0.8365, 0.7122, 0.9607], ["Al", 0.9263, 0.1297, 0.8147], ["Zr", 0.1692, 0.5051, 0.9369], ["O", 0.998, 0.4921, 0.9596], ["O", 0.4915, 0.146, 0.9124], ["O", 0.4469, 0.975, 0.7297], ["Al", 0.847, 0.0116, 0.8833], ["Al", 0.5598, 0.1605, 0.7197], ["O", 0.8885, 0.4809, 0.6811], ["O", 0.1803, 0.8606, 0.9607], ["O", 0.3597, 0.1737, 0.7894], ["O", 0.09, 0.0598, 0.7034], ["O", 0.2573, 0.3765, 0.8591], ["O", 0.7776, 0.1276, 0.8939], ["O", 0.9152, 0.5397, 0.8191], ["O", 0.2003, 0.7467, 0.734], ["O", 0.1299, 0.1943, 0.8139], ["O", 0.3578, 0.7215, 0.6332], ["N", 0.4638, 0.4422, 0.6372], ["Al", 0.4886, 0.8124, 0.9434], ["O", 0.7417, 0.4393, 0.861], ["Al", 0.6624, 0.1727, 0.6544], ["O", 0.8216, 0.58, 0.7339], ["O", 0.6865, 0.7922, 0.7873], ["O", 0.7411, 0.9999, 0.8205], ["Al", 0.6674, 0.4485, 0.7525], ["O", 0.4178, 0.1934, 0.7083], ["Al", 0.1487, 0.2487, 0.7101], ["O", 0.0612, 0.5254, 0.6344], ["Zr", 0.0799, 0.7362, 0.8214], ["O", 0.6318, 0.8082, 0.9618], ["O", 0.6325, 0.4699, 0.6877], ["Zr", 0.1229, 0.1814, 0.9301], ["Al", 0.1775, 0.827, 0.7619], ["O", 0.0195, 0.4099, 0.8631], ["O", 0.2341, 0.9333, 0.6868], ["O", 0.4773, 0.8228, 0.8266], ["O", 0.5395, 0.041, 0.7895], ["N", 0.0526, 0.037, 0.9615], ["Al", 0.5235, 0.7576, 0.8885], ["O", 0.6136, 0.5651, 0.8379], ["O", 0.439, 0.7479, 0.768], ["Al", 0.9161, 0.9072, 0.7081], ["Al", 0.53, 0.2007, 0.7851], ["Al", 0.466, 0.3737, 0.7075], ["O", 0.9445, 0.0578, 0.7801], ["O", 0.4085, 0.5682, 0.8048], ["Al", 0.5906, 0.275, 0.8511], ["O", 0.1873, 0.355, 0.9604], ["O", 0.9639, 0.1168, 0.855], ["Al", 0.9185, 0.304, 0.8914], ["Al", 0.6674, 0.9811, 0.7028], ["O", 0.5463, 0.0071, 0.6365], ["Al", 0.7267, 0.5046, 0.8202], ["Al", 0.7931, 0.5142, 0.895], ["Al", 0.8084, 0.8132, 0.6568], ["O", 0.8481, 0.3966, 0.9107], ["O", 0.9836, 0.9351, 0.6409], ["Al", 0.2203, 0.5204, 0.8636], ["O", 0.3348, 0.2673, 0.9185], ["Al", 0.6264, 0.464, 0.65], ["O", 0.6438, 0.3152, 0.638], ["Al", 0.2966, 0.3134, 0.6514], ["Al", 0.1483, 0.1988, 0.8504], ["Al", 0.7925, 0.9333, 0.765], ["Al", 0.5159, 0.928, 0.7596], ["Al", 0.1935, 0.6864, 0.6481], ["O", 0.5034, 0.6693, 0.9205], ["N", 0.6732, 0.1464, 0.6919], ["O", 0.2259, 0.5825, 0.899], ["O", 0.4342, 0.6206, 0.8631], ["Zr", 0.5265, 0.6086, 0.7723], ["O", 0.1843, 0.581, 0.8275], ["O", 0.223, 0.9827, 0.9138], ["O", 0.4987, 0.8467, 0.6882], ["N", 0.6154, 0.2701, 0.751], ["Zr", 0.0467, 0.8783, 0.8735], ["O", 0.1501, 0.3199, 0.6386], ["Al", 0.3428, 0.0035, 0.943], ["O", 0.2122, 0.2656, 0.7443], ["O", 0.9115, 0.6994, 0.9011], ["Zr", 0.6325, 0.7709, 0.8329], ["O", 0.6387, 0.4756, 0.9156], ["O", 0.2039, 0.091, 0.866], ["O", 0.8322, 0.2226, 0.6386], ["O", 0.2497, 0.7961, 0.7937], ["O", 0.3922, 0.1636, 0.9628], ["O", 0.4577, 0.3055, 0.8659], ["O", 0.8559, 0.8434, 0.7425], ["O", 0.1645, 0.8235, 0.6352], ["Al", 0.8275, 0.3484, 0.9475], ["O", 0.5214, 0.4771, 0.7384], ["Zr", 0.0141, 0.868, 0.938], ["Al", 0.3466, 0.1564, 0.8914], ["O", 0.464, 0.9529, 0.9593], ["Al", 0.5147, 0.84, 0.6513], ["N", 0.6967, 0.8454, 0.8724], ["O", 0.2156, 0.6675, 0.6826], ["O", 0.8819, 0.7582, 0.6869], ["O", 0.768, 0.6384, 0.6384], ["O", 0.0334, 0.2966, 0.6979], ["Al", 0.247, 0.0468, 0.7144], ["Al", 0.4475, 0.4606, 0.8558], ["Al", 0.1582, 0.9596, 0.6548], ["O", 0.5053, 0.891, 0.9071], ["O", 0.1608, 0.7994, 0.8596], ["O", 0.6615, 0.8225, 0.6385], ["O", 0.1936, 0.9882, 0.7492], ["O", 0.9295, 0.2851, 0.8086], ["N", 0.5625, 0.1008, 0.8557], ["N", 0.9769, 0.9902, 0.9064], ["Al", 0.8562, 0.7014, 0.7628], ["O", 0.0163, 0.7714, 0.7794], ["O", 0.3289, 0.6683, 0.9599], ["Al", 0.3411, 0.6986, 0.8036], ["Al", 0.5081, 0.3155, 0.9393], ["Al", 0.5859, 0.0111, 0.8252], ["O", 0.0495, 0.309, 0.914], ["O", 0.8272, 0.202, 0.9603], ["O", 0.6182, 0.318, 0.8143]]}, "definitions": "The barrier for holes is the channel's valence edge less the insulator's, and that for electrons is the insulator's conduction edge less the channel's. By our own rule, the glass's valence edge passes over one filled level for every 20 anions, which in oxides usually puts it 0.2 to 0.7 eV under the highest, and with nitrogen can put it further. Its conduction edge passes over up to as many empty levels that are spread over fewer than ten atoms.", "notes_on_the_results": {"known_limit": "Against 12 measured cases on GaN and SiC, ten of this method's conduction edges were within about 0.8 eV, as often high as low. MgO's was about 3 eV too low, and that of an oxide of Al and Ti 1.5 eV too high. So a change in the barrier for electrons between insulators was no better than predicting none. "}, "run_times": ["r²SCAN and HSE06 on the channel's crystal (4 atoms): 11 s on 16 vCPUs (Intel Xeon).", "melt, quench and vibrations of the glass with PET-MAD, 6 runs (116 atoms): 2,374 to 2,609 s each on 4 vCPUs (AMD EPYC).", "r²SCAN relaxation of the glass in the DFT code, 6 runs (116 atoms): 86 to 431 s each on 16 vCPUs (AMD EPYC, Intel Xeon).", "levels of the glass in the DFT code, once with HSE06 and twice with dielectric-dependent PBE0, 6 runs (116 atoms): 149 to 804 s each on 16 vCPUs (AMD EPYC, Intel Xeon).", "melt and quench of the insulator on the channel with PET-MAD, 10 runs (303 atoms): 665 to 1,702 s each on 16 vCPUs (AMD EPYC, Intel Xeon).", "r²SCAN relaxation of the stack in the DFT code, 10 runs (393 atoms): 339 to 525 s each on 16 vCPUs (AMD EPYC, Intel Xeon)."]}